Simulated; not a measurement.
{"formula": "Sc3Zn4In2", "space_group": "C2/m", "property": "relaxed structure and formation energy", "method": {"name": "r²SCAN", "program": "dft", "known_error": "On alloys and other crystals with few anions or none in our tests, it missed measured formation enthalpies by 0.05 eV per atom and volumes by 1.5% on average. Its competing phases and elements may have used any of our builds. Put on one zero, their energies agreed within 0.13 meV per atom in nine of ten, but about one magnetic run in fifty ended in another state."}, "notes": ["A learned potential took the relaxation's first steps, and DFT finished it. No distortion of lower symmetry was looked for, except any that an order of spins or orbitals brings, so the crystal may be unstable against one.", "The hull is built from a list of measured and predicted phases of these elements, in the same method. Most of those were relaxed by a learned potential and then loosely by DFT, which in a few left the potential's cell as it was.", "In our tests the cohesive energies of 22 transition metals missed by 0.4 eV per atom on average, and a compound carries its elements' errors in proportion.", "The states at the Fermi level are averaged over about 0.1 eV.", "A label such as Sc1 counts that element's sites, in the structure's order.", "The formation energy is relative to hcp Sc (ferromagnetic in r²SCAN, unlike the real metal; the moments lower that metal by about 40 meV per Sc atom), hcp Zn and tetragonal In.", "Our list of phases has no other structure of this formula, so none was compared."], "values": {"formation_energy_eV_per_atom": -0.438, "energy_above_hull_meV_per_atom": 17, "cohesive_energy_eV_per_atom": 2.97, "band_gap_eV": 0.0, "states_at_fermi_level_per_eV_per_atom": 0.55, "unenhanced_sommerfeld_coefficient_mJ_per_K2_per_mol_of_atoms": 1.3, "density_g_per_cm3": 6.02, "volume_Å3_per_atom": 19.17, "magnetic_order": "none", "dimensions_of_bonding": 3, "is_polar": false, "nearest_neighbours_Å": {"Zn–Zn": 2.48, "Zn–In": 2.66, "Sc–Zn": 2.83}, "neighbours": {"Sc1": "8 Zn at 2.84 to 3.30 Å, 4 In (1 at 3.03 and 3 at 3.17 Å) and 2 Sc at 3.42 and 3.50 Å", "Sc2 and Sc3": "8 Zn at 2.83 to 3.40 Å, 4 In at 2.95 to 3.24 Å and 2 Sc at 3.35 to 3.42 Å", "Zn1": "1 Zn at 2.49 Å, 3 In (2 at 2.66 and 1 at 2.86 Å) and 6 Sc at 2.88 to 3.36 Å", "Zn2": "2 Zn at 2.52 Å, 2 In at 2.68 and 2.96 Å and 6 Sc at 2.83 to 3.24 Å", "Zn3": "3 Zn (2 at 2.52 and 1 at 2.76 Å), 1 In at 2.67 Å and 6 Sc at 2.84 to 3.32 Å", "Zn4": "2 Zn at 2.48 and 2.76 Å, 2 In at 2.66 Å and 6 Sc (3 at 2.84 to 2.91 and 3 at 3.30 to 3.40 Å)", "In1 and In2": "4 Zn at 2.66 to 2.96 Å and 6 Sc at 2.95 to 3.24 Å"}, "lowest_mixture_of_other_formulas": [{"formula": "ScZnIn", "space_group": "P6_3mc", "share_of_atoms": 0.667, "formation_energy_eV_per_atom": -0.479, "structure_is_from": "OQMD"}, {"formula": "ScZn2", "space_group": "P6/mmm", "share_of_atoms": 0.333, "formation_energy_eV_per_atom": -0.407, "structure_is_by_analogy": true}], "energy_above_that_mixture_meV_per_atom": 17}, "structure": {"cell": {"a": 15.591, "b": 4.416, "c": 10.26, "beta": 102.29}, "sites": [["Sc", "4i", 0.089, 0, 0.4212], ["Sc", "4i", 0.2542, 0, 0.2481], ["Sc", "4i", 0.4157, 0, 0.0778], ["Zn", "4i", 0.0373, 0, 0.1201], ["Zn", "4i", 0.2381, 0, 0.9395], ["Zn", "4i", 0.2875, 0, 0.5314], ["Zn", "4i", 0.431, 0, 0.4134], ["In", "4i", 0.0998, 0, 0.7335], ["In", "4i", 0.3772, 0, 0.7835]], "relaxed_in": "r²SCAN", "before_relaxation": {"source": "a calculated one from the Alexandria database", "space_group": "C2/m", "cell": {"a": 10.188, "b": 4.525, "c": 8.541, "beta": 117.72}, "sites": [["Sc", "2a", 0, 0, 0], ["Sc", "4i", 0.3354, 0, 0.3282], ["Zn", "4i", 0.0686, 0, 0.4118], ["Zn", "4i", 0.2857, 0, 0.9652], ["In", "4i", 0.3884, 0, 0.7253]]}}, "notes_on_the_results": {"notes": ["The crystal's relaxation began in space group C2/m with 9 atoms in the primitive cell, and didn't keep that symmetry.", "This is the lowest state found from 21 collinear starts. With the two compared states relaxed and with the full k-points, this state lies 20 meV per Sc below parallel spins."]}, "run_times": {"relaxation_and_ground_state": ["The learned potential PET-MAD, first guess at the structure, which DFT may not use (9 atoms): 15 s on 4 vCPUs (AMD EPYC).", "r²SCAN single point, 2 runs (9 atoms): 9 s (192 k-points, light settings) and 14 s (60 k-points, spin-polarised) on 4 vCPUs (AMD EPYC).", "r²SCAN single point, 49 runs: from 6 s (9 atoms, 192 k-points, spin-polarised, light settings) to 1.8 min (36 atoms, 192 k-points, spin-polarised) on 16 vCPUs (AMD EPYC), summing to 15 min.", "r²SCAN relaxation, 5 runs (spin-polarised): from 24 s (9 atoms, 240 k-points, 5 steps) to 6.0 min (36 atoms, 192 k-points, 10 steps) on 16 vCPUs (AMD EPYC), summing to 14 min.", "r²SCAN single point with band energies (18 atoms, 144 k-points, bands at 236 k-points): 44 s on 16 vCPUs (AMD EPYC).", "Together these used 7.8 vCPU-hours."]}}